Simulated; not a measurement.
{"formula": "C10H8Cl2CuN2", "space_group": "C2/c", "property": "electric field gradients and quadrupole couplings", "method": {"name": "r²SCAN+rVV10", "program": "dft", "known_error": "In our tests on 74 crystals, none a known magnet or with a U, 83 quadrupole couplings lay typically 10% from the measured ones, but small ones can be far off, and in four salts with nearly degenerate d orbitals Fe's Mössbauer splittings were mostly 1.6 to 3 times too large."}, "notes": ["The gradients are for atoms at rest. Vzz is the tensor's principal value of largest size. A coupling is the size of eQVzz/h, for the isotope's tabulated quadrupole moment Q (Stone, IAEA, INDC(NDS)-0833, 2021). A site's number counts its element's sites in the structure's order.", "The gradients are those of the magnetic state, whose order, uneven filling of the orbitals or slight distortion can give a site a gradient or an asymmetry that the structure's symmetry forbids. Where it makes a site's atoms differ, the largest is given. An NQR line leaves out the hyperfine field of that order, which would split it.", "Our tests had no ²H, and no ¹⁴N in a molecule. Where water or a CH₃, NH₃ or NH₄ group turns, a measured coupling is an average, and can be far smaller.", "The remaining notes are on the crystal's structure and ground state.", "r²SCAN binds monovalent Cu in halides too weakly against divalent Cu and the metal, by 0.3 to 0.5 eV for each Cu atom in our tests against measurement. So it makes the real CuCl, CuBr and CuI unstable, and halides with less Cu too stable.", "Without a U, the gap in r²SCAN+rVV10 of a compound with moments on an open d shell can be several times too narrow.", "r²SCAN+rVV10 can choose the wrong magnetic order, or give one to a crystal that really has none."], "caution": "Some of these results are doubtful; see the notes after them.", "values": {"sites": {"N": {"Vzz_1e21_V_per_m2": -5.67, "asymmetry": 0.06, "isotope": "14N", "quadrupole_coupling_size_MHz": 2.8, "highest_NQR_line_MHz": 2.15}, "H1": {"Vzz_1e21_V_per_m2": 2.75, "asymmetry": 0.06, "isotope": "2H", "quadrupole_coupling_size_MHz": 0.19, "highest_NQR_line_MHz": 0.145}, "H2": {"Vzz_1e21_V_per_m2": 2.77, "asymmetry": 0.07, "isotope": "2H", "quadrupole_coupling_size_MHz": 0.191, "highest_NQR_line_MHz": 0.147}, "H3": {"Vzz_1e21_V_per_m2": 2.88, "asymmetry": 0.04, "isotope": "2H", "quadrupole_coupling_size_MHz": 0.199, "highest_NQR_line_MHz": 0.151}, "H4": {"Vzz_1e21_V_per_m2": 2.76, "asymmetry": 0.07, "isotope": "2H", "quadrupole_coupling_size_MHz": 0.191, "highest_NQR_line_MHz": 0.146}, "Cu": {"Vzz_1e21_V_per_m2": -9.42, "asymmetry": 0.01, "Vzz_axis": "at 89° to its shortest bond (to N)", "isotope": "63Cu", "quadrupole_coupling_size_MHz": 50.1, "highest_NQR_line_MHz": 25.1}, "C1": {"Vzz_1e21_V_per_m2": -2.3, "asymmetry": 0.99}, "C2": {"Vzz_1e21_V_per_m2": 3.12, "asymmetry": 0.2}, "C3": {"Vzz_1e21_V_per_m2": 3.37, "asymmetry": 0.88}, "C4": {"Vzz_1e21_V_per_m2": 3.81, "asymmetry": 0.09}, "C5": {"Vzz_1e21_V_per_m2": 3.07, "asymmetry": 0.07}, "Cl": {"Vzz_1e21_V_per_m2": 12.5, "asymmetry": 0.37, "isotope": "35Cl", "quadrupole_coupling_size_MHz": 24.7, "highest_NQR_line_MHz": 12.6}}}, "structure": {"cell": {"a": 16.46, "b": 8.992, "c": 7.104, "beta": 110.41}, "sites": [["N", "8f", 0.0741, 0.2379, 0.3992], ["H", "8f", 0.062, 0.3887, 0.8517], ["H", "8f", 0.1712, 0.1162, 0.598], ["H", "8f", 0.2047, 0.4083, 0.1183], ["H", "8f", 0.2382, 0.1596, 0.2476], ["Cu", "4e", 0, 0.0672, 0.25], ["C", "8f", 0.0421, 0.3734, 0.3309], ["C", "8f", 0.0876, 0.4972, 0.9085], ["C", "8f", 0.1503, 0.2281, 0.5485], ["C", "8f", 0.1679, 0.4917, 0.5595], ["C", "8f", 0.1996, 0.3525, 0.6325], ["Cl", "8f", 0.089, 0.1082, 0.9461]], "relaxed_in": "r²SCAN+rVV10", "starting_structure": "a measured one from the Crystallography Open Database"}, "ground_state": {"method": "r²SCAN+rVV10", "program": "dft", "energy_above_hull_meV_per_atom": 248, "magnetic_order": "ferromagnetic", "kind_of_order_is_decided_in_this_method": false}, "notes_on_the_results": {"notes": ["By Löwdin's projections, Cu's d orbitals hold 9.37 electrons, and dxy + dx²−y² − (dxz + dyz)/2 − dz² is −0.53, with z along the axis of Vzz. These counts move charge from anions to cations, so they compare only between sites with like neighbours, and to about 0.03 electron. A positive imbalance makes Vzz more positive, but uneven p orbitals, which aren't counted, often outweigh it.", "Where the asymmetry is near 1, Vzz's sign and axis say little.", "The remaining notes are on the crystal's structure and ground state.", "The magnetic order is undecided, since the lowest states are too close to rank with confidence.", "The gap depends on the order: in r²SCAN+rVV10 and on the same k-points, another state, with opposed spins and no net moment, has a gap that is 0.12 eV wider."]}, "run_times": {"this_property": ["r²SCAN+rVV10 single point with electric field gradients (46 atoms, 128 k-points, spin-polarised): 1.9 min on 16 vCPUs (Intel Xeon).", "r²SCAN+rVV10 single point (46 atoms, 128 k-points, spin-polarised): 2.6 min on 16 vCPUs (Intel Xeon).", "Together these used 72 vCPU-minutes."]}}